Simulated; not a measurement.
{"formula": "KMg(SO4)2", "space_group": "P-1", "property": "refractive index and optical absorption", "method": {"name": "r²SCAN by independent particles, moved to HSE06's gap, without excitons, local fields, phonons or spin–orbit coupling", "program": "dft", "known_error": "We have no test on magnets, and in our tests on 54 other crystals with direct gaps over 1.2 eV, it missed the refractive index measured below the gap by 3% on average."}, "notes": ["The onsets share the error of HSE06's gap. We have no test on such magnets, and in our tests on 44 magnetic insulators of 3d metals HSE06 missed the measured gap by 0.7 eV on average.", "Coordinates of k are in the reciprocal axes of the conventional cell.", "The remaining notes are on the crystal's structure and ground state.", "By the formula's charges, its anions' p bands have holes, which r²SCAN tends to spread too far. A real crystal would probably trap those, on single anions or between two, and so have a wider gap.", "r²SCAN can choose the wrong magnetic order, or give one to a crystal that really has none."], "caution": "Some of these results are doubtful; see the notes after them.", "structure": {"cell": {"a": 5.05, "b": 5.069, "c": 7.362, "alpha": 85.84, "beta": 86.08, "gamma": 60.52}, "sites": [["K", "1a", 0, 0, 0], ["Mg", "1b", 0, 0, 0.5], ["S", "2i", 0.3512, 0.3513, 0.2714], ["O", "2i", 0.1132, 0.2724, 0.3299], ["O", "2i", 0.2757, 0.6485, 0.3346], ["O", "2i", 0.3494, 0.3695, 0.0672], ["O", "2i", 0.3486, 0.8857, 0.6703]], "relaxed_in": "r²SCAN", "starting_structure": "a calculated one from the Alexandria database"}, "values": {"refractive_index_at_long_wavelengths": 2.33, "electronic_permittivity": 6.25, "refractive_index_at_589_nm": 1.03, "refractive_index_at_589_nm_by_polarisation": {"at 45° from c": 0.0, "at 54° from a": 1.51, "at 40° from b": 1.57}, "birefringence_at_long_wavelengths": 1.923, "birefringence_at_589_nm": 1.573, "abbe_number": null, "onset_of_direct_absorption_at_1_per_μm_eV": 0.87, "onset_above_band_gap_eV": 0.06, "onset_of_direct_absorption_at_10_per_μm_eV": 0.94, "direct_absorption_at_589_nm_per_μm": 0, "efficiency_of_an_ideal_solar_cell_0.5_μm_thick_by_direct_absorption_percent": 15.9}, "ground_state": {"method": "r²SCAN", "program": "dft", "energy_above_hull_meV_per_atom": 70, "magnetic_order": "ferromagnetic", "kind_of_order_is_decided_in_this_method": false}, "notes_on_the_results": {"notes": ["Every transition is moved up by 0.50 eV, which makes the least direct gap 0.87 eV, as in HSE06. The band gap in HSE06 is 0.81 eV, and without phonons nothing is absorbed between the two.", "The transition across r²SCAN's least direct gap, at the zone-boundary point k = (0.5, 0.5, 0.5), is weak: its Kane energy 2|p|²/m is 0.29 eV, as a mean over polarisations. No transition at that point up to 3.0 eV higher has a mean Kane energy of 1 eV. But absorption is strong just above that gap, so the transition across the least direct gap doesn't describe the edge.", "Some polarisation reaches 1 per μm at 0.87 eV, and at 0.99 eV all of them do, a spread of 0.12 eV. The first polarisation lies at 44° from c and the last at 31° from b, 90° apart.", "Up to 8 eV, the mean ε₂, smoothed by 0.1 eV, has peaks of 16 at 1.0 eV, 0.96 at 3.0 eV, 0.44 at 4.0 eV and 0.25 at 7.2 eV.", "Light of 589 nm lies above the direct gap, so the index there is the real part of a complex one, which we haven't tested and which can change fast with the wavelength. The mean index rises by 0.4421 from 656 to 486 nm, for an Abbe number of 0.1, which doesn't count, since the crystal absorbs at or near those wavelengths.", "The mean indices, the absorption, its onsets and the efficiency are from n and k averaged over the three principal polarisations, whose permittivities are the eigenvalues of the complex tensor. The electronic permittivity is the mean of those eigenvalues in the static limit, and so needn't be the mean index squared. At 589 nm the three polarisations have indices of 0.00, 1.51 and 1.57, and coefficients 4πk/λ of 18, under 0.01 and under 0.01 per μm. The onsets that are given for single polarisations are for linear ones, which needn't be these. Where the polarisations differ much, a real film or powder can be far from their mean, depending on its grains' size and orientation. For the first polarisation, ε₁ is negative, with next to no ε₂, so no transition absorbs that light and it is reflected. The index, which is the real part of a complex one, is then nearly zero. The coefficient only says how fast the light dies away inside the crystal, and counts as zero in the mean. Strong transitions at lower photon energies push at least one polarisation's ε₁ near or below zero there. Local fields and those transitions' lifetimes would move and weaken that resonance, so the values at this wavelength are only rough.", "Sunlight (AM1.5G) offers 53.6 mA/cm² above the band gap of 0.81 eV, of which a film 500 nm thick on a mirror, with no reflection at its front, absorbs 33.4 by direct transitions. With only the radiative loss of a perfect absorber with that gap, a film's efficiency would be 15.9%. That is as uncertain as the absorption near the edge.", "At photon energies where a polarisation has a negative ε₁ and an ε₂ under 0.05, it reflects light and hardly absorbs it, so its k counts as zero in the absorption, the onsets and the efficiency. That holds for a uniform film, and for these smeared lines, which have no far tails. Lines with tails could absorb much of that light, and so could a film of very fine grains, unless all three ε₁ are negative. Counting that k would raise the efficiency from 15.9 to 22.7%.", "The shift exceeds the gap that it corrects, so the strength of the absorption near the edge is uncertain. Where that absorption is strong, the index is uncertain too, even at long wavelengths. In a magnet one shift for all transitions is crude, and those within an ion's own shell, which colour many such crystals, are missing. Local fields, which are strong in a molecule or a molecular ion, would lower the index most along its bonds, and can halve the birefringence.", "The remaining notes are on the crystal's structure and ground state.", "The crystal's relaxation began in space group P-3 with 12 atoms in the primitive cell, and didn't keep that symmetry.", "The magnetic order is undecided, since the lowest states are too close to rank with confidence.", "The gap depends on the order: in r²SCAN and on the same k-points, another state, with opposed spins and no net moment, has a gap that is 0.13 eV wider."]}, "run_times": {"this_property": ["HSE06 single point with band energies, 2 runs (12 atoms, 48 k-points, bands at 7 k-points, spin-polarised): 24 to 36 s each on 16 vCPUs (Intel Xeon).", "r²SCAN single point with independent-particle optics (12 atoms, 288 k-points, 76 bands, k·p interpolation between the k-points, spin-polarised): 39 s on 16 vCPUs (Intel Xeon).", "r²SCAN single point with independent-particle optics (12 atoms, 288 k-points, 1 k-point for the optics, 15 empty bands, spin-polarised): 23 s on 16 vCPUs (AMD EPYC).", "Together these used 33 vCPU-minutes."]}}